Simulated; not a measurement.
{"formula": "NiRuPt2", "space_group": "Pmmm", "property": "Bader charges", "method": {"name": "r²SCAN, with Bader's analysis of the density", "program": "our DFT code", "known_error": "In our tests on over 100 crystals, our DFT code's and VASP's mean charges of an element differed by 0.01 e in the median, and by about 0.3 e at most, in perchlorates, where our DFT code's match a calculation with all the electrons."}, "notes": ["A Bader charge is not an oxidation state: in a salt it's usually smaller, and in an alloy it also counts how the atoms share the space.", "Our own script averages the atoms' charges, and gives any maximum of the density on a bond between two like atoms of a non-metal or metalloid to those atoms.", "Electrons between the atoms, as in an electride, count as an atom's unless the density has a maximum there.", "The values leave out spin–orbit coupling.", "The remaining notes are on the crystal's structure and ground state.", "The magnetic orders were compared without spin–orbit coupling, which is strong on Ru, and can change which is lowest.", "r²SCAN can give a metal moments that are too large, or that the real one lacks, and can choose the wrong order."], "structure": {"cell": {"a": 2.71, "b": 3.818, "c": 5.357}, "sites": [["Ni", "1a", 0, 0, 0], ["Ru", "1c", 0, 0, 0.5], ["Pt", "2t", 0.5, 0.5, 0.2476]], "relaxed_in": "r²SCAN", "starting_structure": "a calculated one from the Alexandria database"}, "values": {"mean_charges_e": {"Ni": 0.37, "Ru": 0.38, "Pt": -0.38}, "mean_basin_volumes_Å3": {"Ni": 10.3, "Ru": 13.2, "Pt": 16.0}}, "ground_state": {"method": "r²SCAN", "program": "our DFT code", "energy_above_hull_meV_per_atom": 83, "magnetic_order": "antiferromagnetic"}, "run_times": {"this_property": ["Our DFT code, r²SCAN single point with Bader charges (16 atoms, 924 k-points, spin-polarised): 2.1 min on 16 vCPUs (Intel Xeon)."]}}